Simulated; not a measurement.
{"formula": "CrVS3", "space_group": "R-3", "property": "Bader charges", "method": {"name": "r²SCAN, with Bader's analysis of the density", "program": "our DFT code", "known_error": "In our tests on over 100 crystals, our DFT code's and VASP's mean charges of an element differed by 0.01 e in the median, and by about 0.3 e at most, in perchlorates, where our DFT code's match a calculation with all the electrons."}, "notes": ["A Bader charge is not an oxidation state: in a salt it's usually smaller, and in an alloy it also counts how the atoms share the space.", "Our own script averages the atoms' charges, and gives any maximum of the density on a bond between two like atoms of a non-metal or metalloid to those atoms.", "The remaining notes are on the crystal's structure and ground state.", "r²SCAN can choose the wrong magnetic order, or give one to a crystal that really has none."], "caution": "The crystal's structure or ground state is in some doubt; see the notes after the results.", "values": {"mean_charges_e": {"Cr": 1.39, "V": 1.54, "S": -0.98}, "mean_basin_volumes_Å3": {"Cr": 9.5, "V": 9.6, "S": 22.0}}, "structure": {"cell": {"a": 5.99, "c": 16.458}, "sites": [["Cr", "6c", 0, 0, 0.1583], ["V", "6c", 0, 0, 0.3402], ["S", "18f", -0.0153, 0.3344, 0.5822]], "relaxed_in": "r²SCAN", "starting_structure": "a calculated one from the Alexandria database"}, "ground_state": {"method": "r²SCAN", "program": "our DFT code", "energy_above_hull_meV_per_atom": 31, "magnetic_order": "antiferromagnetic"}, "notes_on_the_results": {"notes": ["The remaining notes are on the crystal's structure and ground state.", "Another structure of this formula, one from Alexandria in space group P2_1/m, lies 20 meV per atom below the crystal.", "In its magnetic order, a distortion strains the crystal by up to 1.6% and shifts atoms by up to 0.08 Å, which is averaged out in the structure that is given.", "Without a U, the gap in r²SCAN of a compound with moments on an open d shell can be several times too narrow."]}, "run_times": {"this_property": ["Our DFT code, r²SCAN single point with Bader charges (20 atoms, 108 k-points, spin-polarised): 74 s on 16 vCPUs (AMD EPYC)."]}}